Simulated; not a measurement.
{"material": "amorphous SiZrO₄ on InGaSb₂", "family": "amorphous insulators on silicon, germanium and other cubic channels", "design": {"channel": "InGaSb2", "host": "Si", "guest": "Zr", "share": 0.5, "nitrogen": 0}, "what": "one periodic stack of amorphous SiZrO₄ and InGaSb₂(001), with two interfaces", "formula": "Ga24In24Zr29O128Sb40Si29", "method": "A stack is periodic, with two abrupt interfaces on InGaSb₂(001), and has no native oxide, interlayer, hydrogen or fixed charge. Both of the channel's faces end in Ga and In. The insulator has just enough extra anions to take the electrons of the faces' cut bonds. The channel is an unstrained, ordered cell of eight atoms, and not a random alloy. The insulator was melted and quenched between the faces by the learned potential PET-MAD, with every mass set to 25 u, under restraints that keep the channel whole, its back bonds free of anions, the anions apart and the film unpolarised. Then r²SCAN relaxed it for up to about eight steps at one k-point, with the channel's inner planes held, and lined up the two sides by the potentials at their atoms. The insulator's edges are medians over 6 cells of the glass alone, which PET-MAD quenched and r²SCAN relaxed. They are from PBE0 with 1/ε∞ of exact exchange, in one snapshot of PET-MAD's zero-point and 300 K vibrations. The channel's edges are HSE06's at r²SCAN's lattice, with the valence edge raised as spin–orbit coupling raises r²SCAN's. The code is our DFT code, but for the channel's lattice and spin–orbit shift and the glass's ε∞, which are VASP's.", "check_against_measurements": {"summary": "This method failed its check, against internal photoemission from one group on 12 channels and photoemission from seven groups on silicon. Between channels, a change in the insulator's conduction edge over the channel's valence edge was 0.68 eV off (root mean square), where 0.5 was allowed and predicting no change gives 0.70. A change of insulator was 0.69 eV off for electrons, against 0.64, and 0.87 for holes, against 0.92. Without silica, both were about twice as far off as predicting no change. Against internal photoemission, the conduction edges of insulators other than silica lay 0.5 eV too low on silicon, on average, and 0.5 eV too high on germanium. Barriers for holes were 0.7 eV too high on average, and Al₂O₃'s and HfO₂'s on silicon 0.9 to 2.3 eV too high. Nine of the alloy channels weren't compared, SiGe among them. The channel's gap, which the barrier for electrons subtracts, is unchecked, as are the density, the permittivity and the bonds.", "properties": {}}, "caveats": ["The potential feels no long-range field, and it sets where the ions near the interface end up, and so the interface's dipole. Melting eight pairs again in r²SCAN moved their mean barriers by up to 0.7 eV, and the standard errors leave that out.", "A stack has a gap if r²SCAN gives it over 0.3 eV at its one k-point. The others are averaged in, and the mean is unsound if they are the majority.", "By our own rule, a cell is partly crystallised if its cations' strongest Bragg peak is over half a perfect crystal's. Glassy ones have 0.15 to 0.4 of it, and some lie between.", "The hybrid's gaps of these glasses can miss those of real films by about 2 eV either way. Silica's is 9.9 eV against a measured 8.9 (Afanas'ev and Stesmans, 2000)."], "caution": "Some of these results are doubtful; see the notes after them.", "this_stack": {"electron_barrier_ev": 3.427, "hole_barrier_ev": 3.76, "r2scan_gap_at_one_k_point_ev": 0.644}, "mean_of_all_stacks": {"electron_barrier_ev": 3.239, "hole_barrier_ev": 3.949, "percent_with_a_gap": 100.0}, "partly_crystallised": false, "strongest_bragg_peak_of_the_cations": 0.246, "mean_atom_of_the_channel_faces": {"bonds_to_insulator_anions": 2.0, "bonds_to_insulator_cations": 0.062, "bonds_along_the_face": 0.0, "share_with_under_four_bonds": 0.062}, "largest_force_left_ev_angstrom": 0.056, "quench_ps": 13.8, "structure_from_learned_potential": {"lattice_angstrom": [[12.697, 0.0, 0.0], [0.0, 12.697, 0.0], [0.0, 0.0, 34.393]], "sites_fractional": [["Ga", 0.974, 0.018, 0.4761], ["In", 0.2921, 0.2834, 0.4661], ["Ga", 0.9685, 0.4844, 0.4597], ["In", 0.2413, 0.7577, 0.4638], ["Ga", 0.4867, 0.9972, 0.4599], ["In", 0.7806, 0.2968, 0.4591], ["Ga", 0.4727, 0.4901, 0.4514], ["In", 0.7252, 0.7376, 0.4637], ["Sb", 0.1127, 0.3665, 0.4211], ["Sb", 0.3885, 0.1362, 0.4145], ["Sb", 0.1091, 0.8912, 0.4201], ["Sb", 0.3646, 0.6303, 0.4099], ["Sb", 0.6163, 0.3811, 0.4132], ["Sb", 0.8798, 0.1288, 0.4178], ["Sb", 0.6003, 0.8646, 0.4149], ["Sb", 0.8846, 0.6398, 0.4157], ["Ga", 0.9995, 0.2459, 0.3705], ["In", 0.2498, 0.9989, 0.3712], ["Ga", 0.0101, 0.7582, 0.3706], ["In", 0.2376, 0.4915, 0.3695], ["Ga", 0.5051, 0.2536, 0.3677], ["In", 0.7452, 0.9966, 0.3719], ["Ga", 0.4922, 0.7431, 0.367], ["In", 0.7552, 0.509, 0.3696], ["Sb", 0.1164, 0.125, 0.323], ["Sb", 0.3836, 0.375, 0.323], ["Sb", 0.1164, 0.625, 0.323], ["Sb", 0.3836, 0.875, 0.323], ["Sb", 0.6164, 0.125, 0.323], ["Sb", 0.8836, 0.375, 0.323], ["Sb", 0.6164, 0.625, 0.323], ["Sb", 0.8836, 0.875, 0.323], ["Ga", 0.0, 0.0, 0.2769], ["In", 0.25, 0.25, 0.2769], ["Ga", 0.0, 0.5, 0.2769], ["In", 0.25, 0.75, 0.2769], ["Ga", 0.5, 0.0, 0.2769], ["In", 0.75, 0.25, 0.2769], ["Ga", 0.5, 0.5, 0.2769], ["In", 0.75, 0.75, 0.2769], ["Sb", 0.1164, 0.375, 0.2307], ["Sb", 0.3836, 0.125, 0.2307], ["Sb", 0.1164, 0.875, 0.2307], ["Sb", 0.3836, 0.625, 0.2307], ["Sb", 0.6164, 0.375, 0.2307], ["Sb", 0.8836, 0.125, 0.2307], ["Sb", 0.6164, 0.875, 0.2307], ["Sb", 0.8836, 0.625, 0.2307], ["Ga", 0.0, 0.25, 0.1846], ["In", 0.25, 0.0, 0.1846], ["Ga", 0.0, 0.75, 0.1846], ["In", 0.25, 0.5, 0.1846], ["Ga", 0.5, 0.25, 0.1846], ["In", 0.75, 0.0, 0.1846], ["Ga", 0.5, 0.75, 0.1846], ["In", 0.75, 0.5, 0.1846], ["Sb", 0.1164, 0.125, 0.1384], ["Sb", 0.3836, 0.375, 0.1384], ["Sb", 0.1164, 0.625, 0.1384], ["Sb", 0.3836, 0.875, 0.1384], ["Sb", 0.6164, 0.125, 0.1384], ["Sb", 0.8836, 0.375, 0.1384], ["Sb", 0.6164, 0.625, 0.1384], ["Sb", 0.8836, 0.875, 0.1384], ["Ga", 0.0063, 0.9931, 0.093], ["In", 0.2534, 0.2478, 0.089], ["Ga", 0.001, 0.5005, 0.0945], ["In", 0.2588, 0.7411, 0.0901], ["Ga", 0.5076, 0.9932, 0.0941], ["In", 0.7667, 0.2319, 0.0946], ["Ga", 0.497, 0.4991, 0.0945], ["In", 0.7499, 0.752, 0.0899], ["Sb", 0.1181, 0.3907, 0.0459], ["Sb", 0.3957, 0.112, 0.0483], ["Sb", 0.122, 0.871, 0.0463], ["Sb", 0.3963, 0.6183, 0.0433], ["Sb", 0.6314, 0.3741, 0.0607], ["Sb", 0.8956, 0.115, 0.0451], ["Sb", 0.6284, 0.8901, 0.0424], ["Sb", 0.8861, 0.6165, 0.0469], ["Ga", 0.9822, 0.2768, 0.0067], ["In", 0.2933, 0.9566, 0.0041], ["Ga", 0.016, 0.7302, 0.0046], ["In", 0.2293, 0.5359, 0.9937], ["Ga", 0.5337, 0.2445, 0.016], ["In", 0.7654, 0.0116, 0.9879], ["Ga", 0.4935, 0.7725, 0.0027], ["In", 0.7516, 0.4791, 0.0063], ["O", 0.9268, 0.0871, 0.7873], ["O", 0.9976, 0.5408, 0.5113], ["O", 0.4546, 0.3674, 0.9294], ["Zr", 0.8194, 0.4526, 0.7131], ["Zr", 0.3588, 0.5719, 0.5178], ["Si", 0.1528, 0.0374, 0.8487], ["Si", 0.3811, 0.299, 0.9572], ["O", 0.7404, 0.4599, 0.6616], ["O", 0.098, 0.6985, 0.7491], ["Si", 0.9132, 0.3342, 0.5838], ["O", 0.7532, 0.3655, 0.8449], ["O", 0.392, 0.7713, 0.601], ["O", 0.8545, 0.4253, 0.4854], ["O", 0.5375, 0.1695, 0.6469], ["Zr", 0.543, 0.8016, 0.6722], ["O", 0.6341, 0.8111, 0.621], ["O", 0.641, 0.2058, 0.982], ["O", 0.3673, 0.0808, 0.7157], ["O", 0.3715, 0.4368, 0.8079], ["O", 0.1369, 0.9884, 0.8064], ["Zr", 0.4204, 0.7539, 0.7504], ["O", 0.8001, 0.957, 0.7644], ["Si", 0.0948, 0.7275, 0.6007], ["Zr", 0.3268, 0.9636, 0.6847], ["Si", 0.947, 0.8284, 0.6545], ["O", 0.818, 0.1093, 0.9402], ["O", 0.6964, 0.3801, 0.9181], ["O", 0.0483, 0.6928, 0.8944], ["Si", 0.0107, 0.7633, 0.8555], ["O", 0.1933, 0.7204, 0.6301], ["O", 0.6928, 0.2421, 0.5035], ["O", 0.4958, 0.1763, 0.5171], ["O", 0.8544, 0.0353, 0.5105], ["O", 0.185, 0.9497, 0.7188], ["Si", 0.6189, 0.1476, 0.5151], ["Si", 0.3346, 0.0934, 0.9221], ["O", 0.5962, 0.0833, 0.7109], ["O", 0.045, 0.0775, 0.8707], ["O", 0.5472, 0.7903, 0.5453], ["Si", 0.1429, 0.166, 0.5262], ["O", 0.4244, 0.5746, 0.5687], ["O", 0.2289, 0.1407, 0.8428], ["Si", 0.4638, 0.3623, 0.8249], ["Si", 0.283, 0.3876, 0.6434], ["Zr", 0.1305, 0.977, 0.5931], ["O", 0.2407, 0.5768, 0.7816], ["Si", 0.1563, 0.2479, 0.9364], ["Zr", 0.7641, 0.0712, 0.8087], ["O", 0.4168, 0.3235, 0.0011], ["O", 0.8664, 0.2813, 0.7041], ["O", 0.0722, 0.2247, 0.9705], ["O", 0.0254, 0.394, 0.5843], ["Zr", 0.0868, 0.0365, 0.685], ["O", 0.848, 0.5104, 0.8869], ["O", 0.685, 0.4811, 0.7449], ["O", 0.9193, 0.6975, 0.8309], ["O", 0.8224, 0.4229, 0.5735], ["Si", 0.8358, 0.7864, 0.9427], ["O", 0.5548, 0.7372, 0.9573], ["O", 0.3946, 0.3271, 0.6467], ["Zr", 0.6348, 0.6335, 0.7677], ["Zr", 0.3289, 0.6656, 0.6516], ["O", 0.8013, 0.9111, 0.9405], ["O", 0.3625, 0.4251, 0.4828], ["O", 0.4062, 0.0978, 0.8024], ["O", 0.1284, 0.5034, 0.723], ["O", 0.7614, 0.7344, 0.7584], ["O", 0.1087, 0.6479, 0.9717], ["O", 0.5519, 0.6954, 0.7176], ["O", 0.9912, 0.2854, 0.8165], ["Zr", 0.6325, 0.9274, 0.5387], ["O", 0.7506, 0.843, 0.5099], ["Si", 0.1875, 0.6066, 0.7402], ["O", 0.493, 0.5823, 0.4919], ["Si", 0.2682, 0.8774, 0.9082], ["Zr", 0.6574, 0.8782, 0.7548], ["O", 0.6132, 0.0327, 0.4899], ["O", 0.2846, 0.6472, 0.7126], ["O", 0.5298, 0.4332, 0.8562], ["O", 0.0317, 0.9263, 0.6476], ["O", 0.3998, 0.9587, 0.4993], ["O", 0.4377, 0.5916, 0.9118], ["O", 0.6982, 0.5793, 0.8176], ["Zr", 0.7904, 0.6353, 0.8605], ["O", 0.2128, 0.3517, 0.6809], ["O", 0.6567, 0.6189, 0.903], ["O", 0.1783, 0.8185, 0.9342], ["O", 0.3474, 0.7853, 0.8938], ["O", 0.2788, 0.9673, 0.5668], ["O", 0.6744, 0.0959, 0.5545], ["Zr", 0.1511, 0.8509, 0.7796], ["Zr", 0.4871, 0.0618, 0.7543], ["O", 0.9868, 0.734, 0.6265], ["O", 0.4863, 0.9654, 0.6604], ["O", 0.1887, 0.4778, 0.5445], ["Si", 0.1363, 0.6974, 0.9277], ["O", 0.8448, 0.1317, 0.8597], ["O", 0.7577, 0.9276, 0.5785], ["O", 0.5713, 0.7729, 0.7867], ["O", 0.0888, 0.6309, 0.5706], ["O", 0.9821, 0.8716, 0.7702], ["O", 0.8505, 0.3339, 0.9885], ["O", 0.8802, 0.2923, 0.6272], ["Zr", 0.9334, 0.253, 0.7646], ["O", 0.2545, 0.3256, 0.9518], ["O", 0.9855, 0.8807, 0.4954], ["O", 0.07, 0.3014, 0.7377], ["O", 0.6663, 0.5713, 0.5837], ["Zr", 0.3868, 0.0941, 0.5472], ["O", 0.1129, 0.7756, 0.8283], ["O", 0.8741, 0.3067, 0.9043], ["Zr", 0.9246, 0.7177, 0.7475], ["Si", 0.9253, 0.9816, 0.7596], ["O", 0.4008, 0.2673, 0.8459], ["Si", 0.6491, 0.6571, 0.9486], ["O", 0.9396, 0.7928, 0.6989], ["Zr", 0.3877, 0.8523, 0.5512], ["Si", 0.3569, 0.1487, 0.8405], ["O", 0.8987, 0.5794, 0.7239], ["O", 0.1862, 0.6212, 0.4964], ["O", 0.956, 0.9847, 0.5762], ["Si", 0.4775, 0.2573, 0.6212], ["O", 0.4973, 0.655, 0.6446], ["O", 0.3352, 0.6179, 0.8467], ["O", 0.7649, 0.9522, 0.8495], ["O", 0.8319, 0.8674, 0.6428], ["O", 0.4945, 0.9806, 0.5649], ["O", 0.9619, 0.0272, 0.7186], ["O", 0.857, 0.392, 0.7674], ["O", 0.2162, 0.9497, 0.8754], ["Zr", 0.7628, 0.2513, 0.9498], ["O", 0.6801, 0.0168, 0.6407], ["O", 0.5503, 0.3238, 0.7934], ["O", 0.8259, 0.748, 0.8988], ["O", 0.3787, 0.804, 0.6874], ["O", 0.4858, 0.9068, 0.7415], ["Si", 0.5762, 0.0596, 0.6654], ["O", 0.4068, 0.1943, 0.5898], ["O", 0.2992, 0.5137, 0.6434], ["Si", 0.7953, 0.3961, 0.8868], ["O", 0.36, 0.8153, 0.9982], ["O", 0.4005, 0.1707, 0.9507], ["O", 0.1283, 0.2928, 0.5321], ["O", 0.6663, 0.8665, 0.698], ["O", 0.0096, 0.392, 0.6745], ["O", 0.0981, 0.8312, 0.5732], ["O", 0.3014, 0.814, 0.778], ["Zr", 0.5474, 0.4791, 0.9093], ["Zr", 0.8421, 0.0898, 0.561], ["Zr", 0.705, 0.3675, 0.7913], ["O", 0.9477, 0.7885, 0.9642], ["Zr", 0.829, 0.5587, 0.5322], ["O", 0.5698, 0.3378, 0.6061], ["O", 0.9727, 0.8777, 0.8717], ["O", 0.7613, 0.2192, 0.7832], ["Zr", 0.9815, 0.2261, 0.867], ["Si", 0.144, 0.3743, 0.5678], ["O", 0.2151, 0.1359, 0.9261], ["Zr", 0.6899, 0.4364, 0.6102], ["O", 0.0268, 0.178, 0.665], ["Si", 0.9486, 0.2777, 0.6676], ["O", 0.2158, 0.0157, 0.645], ["O", 0.2678, 0.1651, 0.5124], ["Zr", 0.5364, 0.6723, 0.5877], ["O", 0.8814, 0.698, 0.5488], ["O", 0.0984, 0.2925, 0.8989], ["Zr", 0.8686, 0.9881, 0.887], ["O", 0.3365, 0.7376, 0.5147], ["O", 0.7556, 0.7106, 0.9675], ["O", 0.0709, 0.1139, 0.4938], ["O", 0.9049, 0.233, 0.5565], ["Zr", 0.8959, 0.8537, 0.5395], ["O", 0.6214, 0.0199, 0.7877], ["O", 0.3255, 0.9685, 0.938], ["O", 0.6325, 0.5417, 0.9698], ["O", 0.3923, 0.0878, 0.8808], ["Si", 0.3441, 0.6549, 0.8913], ["Si", 0.1097, 0.3869, 0.7056], ["O", 0.7243, 0.6061, 0.4986], ["Si", 0.1106, 0.5749, 0.5295], ["O", 0.2223, 0.3498, 0.6032], ["Si", 0.3501, 0.5613, 0.8046], ["Si", 0.7228, 0.904, 0.6246], ["O", 0.4492, 0.613, 0.7809], ["O", 0.1293, 0.1174, 0.569], ["O", 0.2378, 0.6227, 0.9171]]}, "structure_after_r2scan": {"lattice_angstrom": [[12.697, 0.0, 0.0], [0.0, 12.697, 0.0], [0.0, 0.0, 34.393]], "sites_fractional": [["Ga", 0.9699, 0.0193, 0.475], ["In", 0.2933, 0.2852, 0.4644], ["Ga", 0.9756, 0.4824, 0.4544], ["In", 0.2451, 0.7564, 0.4615], ["Ga", 0.4848, 0.9963, 0.4588], ["In", 0.7795, 0.2944, 0.4557], ["Ga", 0.4714, 0.493, 0.4498], ["In", 0.7172, 0.7278, 0.4645], ["Sb", 0.1153, 0.3607, 0.4191], ["Sb", 0.3914, 0.139, 0.414], ["Sb", 0.1111, 0.8916, 0.42], ["Sb", 0.3645, 0.6309, 0.4077], ["Sb", 0.616, 0.3841, 0.4125], ["Sb", 0.8794, 0.1274, 0.4163], ["Sb", 0.5979, 0.8595, 0.4154], ["Sb", 0.8867, 0.6436, 0.4157], ["Ga", 0.9983, 0.2439, 0.3691], ["In", 0.2516, 0.0015, 0.3716], ["Ga", 0.0121, 0.7601, 0.37], ["In", 0.2362, 0.4896, 0.3686], ["Ga", 0.5071, 0.2555, 0.367], ["In", 0.7426, 0.994, 0.3723], ["Ga", 0.4929, 0.7437, 0.3656], ["In", 0.757, 0.5117, 0.3697], ["Sb", 0.1164, 0.125, 0.323], ["Sb", 0.3836, 0.375, 0.323], ["Sb", 0.1164, 0.625, 0.323], ["Sb", 0.3836, 0.875, 0.323], ["Sb", 0.6164, 0.125, 0.323], ["Sb", 0.8836, 0.375, 0.323], ["Sb", 0.6164, 0.625, 0.323], ["Sb", 0.8836, 0.875, 0.323], ["Ga", 0.0, 0.0, 0.2769], ["In", 0.25, 0.25, 0.2769], ["Ga", 0.0, 0.5, 0.2769], ["In", 0.25, 0.75, 0.2769], ["Ga", 0.5, 0.0, 0.2769], ["In", 0.75, 0.25, 0.2769], ["Ga", 0.5, 0.5, 0.2769], ["In", 0.75, 0.75, 0.2769], ["Sb", 0.1164, 0.375, 0.2307], ["Sb", 0.3836, 0.125, 0.2307], ["Sb", 0.1164, 0.875, 0.2307], ["Sb", 0.3836, 0.625, 0.2307], ["Sb", 0.6164, 0.375, 0.2307], ["Sb", 0.8836, 0.125, 0.2307], ["Sb", 0.6164, 0.875, 0.2307], ["Sb", 0.8836, 0.625, 0.2307], ["Ga", 0.0, 0.25, 0.1846], ["In", 0.25, 0.0, 0.1846], ["Ga", 0.0, 0.75, 0.1846], ["In", 0.25, 0.5, 0.1846], ["Ga", 0.5, 0.25, 0.1846], ["In", 0.75, 0.0, 0.1846], ["Ga", 0.5, 0.75, 0.1846], ["In", 0.75, 0.5, 0.1846], ["Sb", 0.1164, 0.125, 0.1384], ["Sb", 0.3836, 0.375, 0.1384], ["Sb", 0.1164, 0.625, 0.1384], ["Sb", 0.3836, 0.875, 0.1384], ["Sb", 0.6164, 0.125, 0.1384], ["Sb", 0.8836, 0.375, 0.1384], ["Sb", 0.6164, 0.625, 0.1384], ["Sb", 0.8836, 0.875, 0.1384], ["Ga", 0.004, 0.9951, 0.0925], ["In", 0.2519, 0.2488, 0.0893], ["Ga", 0.9999, 0.501, 0.0943], ["In", 0.2549, 0.7445, 0.0906], ["Ga", 0.5059, 0.9943, 0.0943], ["In", 0.7638, 0.2351, 0.0946], ["Ga", 0.4958, 0.5009, 0.0947], ["In", 0.7499, 0.7518, 0.0899], ["Sb", 0.113, 0.3879, 0.045], ["Sb", 0.3896, 0.1101, 0.0483], ["Sb", 0.1181, 0.8723, 0.0451], ["Sb", 0.3933, 0.6202, 0.0434], ["Sb", 0.6254, 0.3742, 0.0595], ["Sb", 0.8895, 0.1149, 0.0442], ["Sb", 0.6224, 0.8877, 0.0426], ["Sb", 0.8842, 0.6145, 0.0459], ["Ga", 0.9759, 0.2743, 0.0049], ["In", 0.2898, 0.9542, 0.0031], ["Ga", 0.0115, 0.7323, 0.0035], ["In", 0.2205, 0.5421, 0.998], ["Ga", 0.5213, 0.2458, 0.0161], ["In", 0.7512, 0.0127, 0.9895], ["Ga", 0.4866, 0.7728, 0.0015], ["In", 0.7483, 0.477, 0.0057], ["O", 0.9218, 0.0912, 0.781], ["O", 0.0049, 0.5356, 0.5062], ["O", 0.4425, 0.3736, 0.9299], ["Zr", 0.8084, 0.4554, 0.712], ["Zr", 0.3588, 0.5745, 0.5164], ["Si", 0.1606, 0.0457, 0.8452], ["Si", 0.3699, 0.3051, 0.9583], ["O", 0.7324, 0.4627, 0.6609], ["O", 0.0902, 0.6982, 0.7491], ["Si", 0.9062, 0.3376, 0.5826], ["O", 0.7478, 0.3646, 0.8459], ["O", 0.3755, 0.7752, 0.6003], ["O", 0.8616, 0.4213, 0.4802], ["O", 0.5276, 0.171, 0.6412], ["Zr", 0.535, 0.8098, 0.6733], ["O", 0.6264, 0.8164, 0.6218], ["O", 0.627, 0.208, 0.9813], ["O", 0.3588, 0.0806, 0.7169], ["O", 0.3664, 0.442, 0.8095], ["O", 0.1392, 0.9954, 0.8031], ["Zr", 0.417, 0.759, 0.7515], ["O", 0.7964, 0.9538, 0.7648], ["Si", 0.0948, 0.7322, 0.5966], ["Zr", 0.3165, 0.9668, 0.6848], ["Si", 0.943, 0.8344, 0.6489], ["O", 0.7932, 0.103, 0.9379], ["O", 0.6884, 0.3801, 0.9188], ["O", 0.0386, 0.7045, 0.8952], ["Si", 0.9977, 0.7725, 0.8565], ["O", 0.1764, 0.7097, 0.6312], ["O", 0.6962, 0.2384, 0.5008], ["O", 0.4967, 0.1782, 0.5135], ["O", 0.849, 0.0382, 0.5082], ["O", 0.1741, 0.9539, 0.7172], ["Si", 0.6195, 0.1467, 0.5129], ["Si", 0.3312, 0.1008, 0.9214], ["O", 0.5863, 0.0972, 0.7073], ["O", 0.057, 0.0889, 0.8667], ["O", 0.5371, 0.7938, 0.5459], ["Si", 0.1377, 0.1711, 0.5241], ["O", 0.4185, 0.5786, 0.568], ["O", 0.2393, 0.1457, 0.8382], ["Si", 0.4625, 0.3713, 0.8259], ["Si", 0.2765, 0.3904, 0.6436], ["Zr", 0.1284, 0.9835, 0.5915], ["O", 0.2364, 0.5816, 0.7822], ["Si", 0.1488, 0.2521, 0.9345], ["Zr", 0.7609, 0.0732, 0.8068], ["O", 0.4058, 0.3293, 0.002], ["O", 0.8605, 0.289, 0.7031], ["O", 0.0621, 0.223, 0.9671], ["O", 0.0177, 0.3992, 0.5812], ["Zr", 0.0772, 0.0404, 0.6834], ["O", 0.8417, 0.5088, 0.888], ["O", 0.6768, 0.4864, 0.7444], ["O", 0.909, 0.7009, 0.8333], ["O", 0.8153, 0.4263, 0.5705], ["Si", 0.8277, 0.7853, 0.9442], ["O", 0.5568, 0.7408, 0.9574], ["O", 0.3881, 0.3296, 0.6451], ["Zr", 0.6306, 0.6352, 0.7682], ["Zr", 0.3177, 0.6687, 0.6527], ["O", 0.7811, 0.9056, 0.944], ["O", 0.3623, 0.4271, 0.4808], ["O", 0.4209, 0.1067, 0.8028], ["O", 0.1237, 0.5039, 0.7243], ["O", 0.7571, 0.7338, 0.7562], ["O", 0.1088, 0.6561, 0.9703], ["O", 0.5494, 0.7043, 0.7182], ["O", 0.9806, 0.2874, 0.8168], ["Zr", 0.6248, 0.9284, 0.5384], ["O", 0.7405, 0.84, 0.5089], ["Si", 0.1815, 0.6081, 0.7408], ["O", 0.4913, 0.5873, 0.4897], ["Si", 0.2675, 0.8855, 0.9065], ["Zr", 0.6535, 0.8768, 0.7545], ["O", 0.6115, 0.0304, 0.4885], ["O", 0.2761, 0.6493, 0.7125], ["O", 0.5286, 0.4419, 0.8569], ["O", 0.0285, 0.9313, 0.644], ["O", 0.3959, 0.9605, 0.4979], ["O", 0.4331, 0.5986, 0.9119], ["O", 0.6972, 0.5768, 0.8171], ["Zr", 0.7839, 0.6346, 0.862], ["O", 0.2104, 0.3534, 0.6819], ["O", 0.6525, 0.6196, 0.9033], ["O", 0.1746, 0.828, 0.9314], ["O", 0.3483, 0.7939, 0.8928], ["O", 0.2771, 0.982, 0.565], ["O", 0.672, 0.0952, 0.5527], ["Zr", 0.1427, 0.8548, 0.7794], ["Zr", 0.4861, 0.067, 0.7521], ["O", 0.9757, 0.7517, 0.6146], ["O", 0.4775, 0.9705, 0.6596], ["O", 0.1879, 0.4814, 0.545], ["Si", 0.1331, 0.7063, 0.9262], ["O", 0.8459, 0.1184, 0.8581], ["O", 0.7517, 0.9266, 0.5776], ["O", 0.5656, 0.7741, 0.7878], ["O", 0.0851, 0.6414, 0.5641], ["O", 0.9788, 0.8742, 0.765], ["O", 0.8429, 0.3319, 0.9875], ["O", 0.8754, 0.3029, 0.6268], ["Zr", 0.9273, 0.2591, 0.7647], ["O", 0.2438, 0.3294, 0.952], ["O", 0.9745, 0.8801, 0.493], ["O", 0.0634, 0.3026, 0.737], ["O", 0.6485, 0.577, 0.588], ["Zr", 0.3846, 0.1005, 0.5443], ["O", 0.0988, 0.786, 0.8283], ["O", 0.8638, 0.3, 0.9042], ["Zr", 0.9216, 0.7187, 0.7418], ["Si", 0.9177, 0.9827, 0.755], ["O", 0.406, 0.2737, 0.8473], ["Si", 0.6458, 0.6555, 0.9492], ["O", 0.9446, 0.7833, 0.6914], ["Zr", 0.3772, 0.8579, 0.5512], ["Si", 0.3661, 0.1548, 0.8404], ["O", 0.8937, 0.5801, 0.7204], ["O", 0.1919, 0.6162, 0.4927], ["O", 0.9544, 0.9767, 0.5722], ["Si", 0.4693, 0.264, 0.6179], ["O", 0.4846, 0.6658, 0.6459], ["O", 0.3385, 0.6294, 0.8453], ["O", 0.7348, 0.955, 0.8479], ["O", 0.8257, 0.8766, 0.6429], ["O", 0.4883, 0.9852, 0.5636], ["O", 0.9439, 0.0185, 0.7117], ["O", 0.849, 0.3975, 0.7668], ["O", 0.2215, 0.9555, 0.8716], ["Zr", 0.7507, 0.2486, 0.9501], ["O", 0.6712, 0.0215, 0.6387], ["O", 0.546, 0.3358, 0.7929], ["O", 0.8159, 0.7558, 0.8992], ["O", 0.3698, 0.8092, 0.6881], ["O", 0.4847, 0.9093, 0.7402], ["Si", 0.5667, 0.0659, 0.6625], ["O", 0.3992, 0.2087, 0.5846], ["O", 0.2941, 0.5161, 0.6434], ["Si", 0.7886, 0.394, 0.8881], ["O", 0.3562, 0.8163, 0.9908], ["O", 0.3927, 0.1776, 0.9514], ["O", 0.1267, 0.2981, 0.5308], ["O", 0.6615, 0.875, 0.6975], ["O", 0.0095, 0.3956, 0.6733], ["O", 0.126, 0.8358, 0.572], ["O", 0.2934, 0.8176, 0.7759], ["Zr", 0.5393, 0.4827, 0.9113], ["Zr", 0.8404, 0.0863, 0.5594], ["Zr", 0.7006, 0.3753, 0.7926], ["O", 0.9412, 0.7936, 0.9641], ["Zr", 0.8369, 0.5463, 0.5249], ["O", 0.5625, 0.3438, 0.6034], ["O", 0.9538, 0.8878, 0.8702], ["O", 0.7549, 0.2236, 0.7842], ["Zr", 0.9769, 0.2237, 0.867], ["Si", 0.139, 0.378, 0.5673], ["O", 0.2118, 0.1438, 0.9224], ["Zr", 0.6826, 0.4411, 0.609], ["O", 0.0181, 0.1823, 0.6639], ["Si", 0.9437, 0.2847, 0.6669], ["O", 0.209, 0.0218, 0.6443], ["O", 0.2624, 0.1676, 0.5096], ["Zr", 0.5247, 0.6783, 0.589], ["O", 0.8801, 0.6905, 0.5397], ["O", 0.091, 0.299, 0.8972], ["Zr", 0.8341, 0.9783, 0.8879], ["O", 0.334, 0.7416, 0.5134], ["O", 0.7565, 0.6992, 0.9678], ["O", 0.0646, 0.1199, 0.4916], ["O", 0.8982, 0.233, 0.5571], ["Zr", 0.8858, 0.8474, 0.5366], ["O", 0.6209, 0.0226, 0.7831], ["O", 0.3205, 0.9765, 0.9368], ["O", 0.6243, 0.5398, 0.9694], ["O", 0.3953, 0.0943, 0.8813], ["Si", 0.3423, 0.6639, 0.8903], ["Si", 0.1061, 0.3887, 0.7058], ["O", 0.7197, 0.5911, 0.4964], ["Si", 0.1135, 0.575, 0.526], ["O", 0.2117, 0.3527, 0.6042], ["Si", 0.3468, 0.5661, 0.8046], ["Si", 0.7159, 0.9084, 0.6241], ["O", 0.4447, 0.6137, 0.779], ["O", 0.1201, 0.1226, 0.5667], ["O", 0.2315, 0.6331, 0.9125]]}, "definitions": "The barrier for holes is the channel's valence edge less the insulator's, and that for electrons is the insulator's conduction edge less the channel's. By our own rule, the glass's valence edge passes over one filled level for every 20 anions, which in oxides usually puts it 0.2 to 0.7 eV under the highest, and with nitrogen can put it further. Its conduction edge passes over up to as many empty levels that are spread over fewer than ten atoms.", "notes_on_the_results": {"caveats": ["The channel has next to no gap in this calculation, and any that the real one has would lower the barrier for electrons."]}, "run_times": ["r²SCAN and HSE06 on the channel's crystal in our DFT code (8 atoms): 296 s on 16 vCPUs (Intel Xeon).", "melt, quench and vibrations of the glass with PET-MAD, 6 runs (108 atoms): 3,154 to 3,234 s each on 4 vCPUs (AMD EPYC).", "r²SCAN relaxation of the glass in our DFT code, 6 runs (108 atoms): 109 to 678 s each on 16 vCPUs (AMD EPYC, Intel Xeon).", "levels of the glass in our DFT code, once with HSE06 and twice with dielectric-dependent PBE0, 6 runs (108 atoms): 219 to 726 s each on 16 vCPUs (AMD EPYC, Intel Xeon).", "melt and quench of the insulator on the channel with PET-MAD, 10 runs (274 atoms): 768 to 1,519 s each on 16 vCPUs (AMD EPYC, Intel Xeon).", "r²SCAN relaxation of the stack in our DFT code, 10 runs (274 atoms): 313 to 685 s each on 16 vCPUs (AMD EPYC, Intel Xeon)."]}